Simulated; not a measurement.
{"formula": "Re2P", "space_group": "Pnma", "property": "the elastic constants, and the bulk, shear and Young's moduli, in a hybrid", "method": {"name": "small strains in a hybrid, starting from the crystal as relaxed in r²SCAN0", "program": "dft", "run_in": "r²SCAN0", "as_run": ["The DFT code strained the relaxed crystal in r²SCAN0. Its stresses are corrected for a coarse k-mesh by runs of r²SCAN. r²SCAN has next to no gap there, so a second coarse mesh checks that correction. With unscreened exchange a metal's shear constants may be further off."], "in_general": "The crystal is strained slightly along each independent direction, in the hybrid that relaxed it and its own magnetic order. Each cell's atoms are relaxed on a coarse k-mesh, and r²SCAN's change of stress on a fine one corrects for that, except in a magnetic or correlated insulator, or where a strain nearly closes r²SCAN's gap. The moduli are Hill's means at 0 K. The DFT code relaxes the crystal and each strained cell's atoms, and gives the stresses. Our own scripts combine them and fit the constants.", "caveats": ["Those differ slightly, which adds to the error of any difference between the runs, and can by itself fail a check."]}, "notes": ["The DFT code strained the relaxed crystal in r²SCAN0. Its stresses are corrected for a coarse k-mesh by runs of r²SCAN. r²SCAN has next to no gap there, so a second coarse mesh checks that correction. With unscreened exchange a metal's shear constants may be further off."], "values": {"bulk_modulus_in_GPa": 353, "shear_modulus_in_GPa": 229, "Young's_modulus_in_GPa": 565}, "structure": {"cell": {"a": 5.482, "b": 2.921, "c": 9.989}, "sites": [["Re", "4c", 0.1477, 0.25, 0.2132], ["Re", "4c", 0.175, 0.25, 0.9354], ["P", "4c", 0.0993, 0.25, 0.6009]], "relaxed_in": "r²SCAN0", "starting_structure": "a measured one from the Crystallography Open Database"}, "notes_on_the_results": {"notes": ["Elastic constants in GPa (atoms relaxed under strains of about 2%, x along a and y in the plane of a and b): C₁₁ = 774, C₁₂ = 216, C₁₃ = 228, C₂₂ = 609, C₂₃ = 186, C₃₃ = 565, C₄₄ = 259, C₅₅ = 233, C₆₆ = 220.", "A polycrystal, by Hill's mean: bulk modulus 353 GPa, shear modulus 229 GPa, Young's modulus 565 GPa, Poisson's ratio 0.23.", "With 120 k-points on the coarse mesh in place of 72, the bulk and shear moduli are 352 and 223 GPa, and single strains' stiffnesses move by up to 9%.", "Held at r²SCAN0's lattice and not its own, and with its atoms relaxed, r²SCAN gives a bulk modulus of 352 GPa and a shear modulus of 210 GPa."], "on_the_method": {"caveats": ["With 120 k-points on the coarse mesh in place of 72, the bulk and shear moduli are 352 and 223 GPa, and single strains' stiffnesses move by up to 9%."]}}, "run_times": {"this_calculation": ["r²SCAN relaxation in a fixed cell for the elastic constants, 7 runs (12 atoms, 1,320 k-points): from 53 s to 2.7 min (both of those: 6 steps) on 16 vCPUs, summing to 12 min.", "r²SCAN0 relaxation in a fixed cell for the elastic constants, 6 runs (12 atoms, 72 k-points): from 4.1 min (5 steps) to 6.5 min (8 steps) on 16 vCPUs (AMD EPYC), summing to 33 min.", "r²SCAN single point for the elastic constants, 12 runs (12 atoms): from 8 s (72 k-points) to 20 s (120 k-points) on 4 vCPUs (AMD EPYC), summing to 2.9 min.", "r²SCAN single point for the elastic constants, 6 runs (12 atoms, 1,320 k-points): 14 to 37 s each on 16 vCPUs, summing to 2.1 min.", "r²SCAN0 single point for the elastic constants, 6 runs (12 atoms, 120 k-points): 80 s to 2.0 min each on 16 vCPUs (AMD EPYC), summing to 9.6 min.", "Together these used 15 vCPU-hours."]}}